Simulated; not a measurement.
{"formula": "V2AlC", "space_group": "P6_3/mmc", "property": "the elastic constants, and the bulk, shear and Young's moduli", "method": {"name": "small strains, starting from the crystal as relaxed in LDA", "program": "our DFT code", "run_in": "LDA", "as_run": ["Our DFT code strained the relaxed crystal, in LDA."], "in_general": "The cell is strained slightly along each independent direction, its atoms are relaxed, and the elastic constants are read from the stresses, in the ground state's own method and magnetic order. The moduli are Hill's means for a dense polycrystal at 0 K. They say how a perfect crystal gives at first, and nothing of when it yields or breaks. Our DFT code, VASP or ABINIT gives the forces and stresses, and our own scripts fit the constants to them. Outside our DFT code they also relax the atoms, and they correct VASP's stress for its cutoff."}, "notes": ["Our DFT code strained the relaxed crystal, in LDA."], "values": {"bulk_modulus_in_GPa": 194, "shear_modulus_in_GPa": 147, "Young's_modulus_in_GPa": 352}, "structure": {"cell": {"a": 2.857, "c": 12.895}, "sites": [["V", "4f", "1/3", "2/3", 0.5855], ["Al", "2c", "1/3", "2/3", 0.25], ["C", "2a", 0, 0, 0]], "relaxed_in": "LDA", "starting_structure": "a calculated one from the Materials Project"}, "notes_on_the_results": {"notes": ["Elastic constants in GPa (atoms relaxed under strains of about 2%, x along a and y in the plane of a and b): C₁₁ = 377, C₁₂ = 83.3, C₁₃ = 117, C₃₃ = 354, C₄₄ = 166.", "A polycrystal, by Hill's mean: bulk modulus 194 GPa, shear modulus 147 GPa, Young's modulus 352 GPa, Poisson's ratio 0.20."]}, "run_times": {"this_calculation": ["Our DFT code, LDA relaxation in a fixed cell for the elastic constants, 4 runs (8 atoms, 3,456 k-points): from 9 s (3 steps) to 99 s (4 steps) on 16 vCPUs (Intel Xeon), summing to 2.9 min."]}}